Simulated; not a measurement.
{"formula": "Ti3FeCo2", "space_group": "P-3m1", "property": "magnetic ground state among collinear orders", "method": {"name": "r²SCAN", "program": "dft", "known_error": "On metals of V to Ni other than oxides and halides in our tests, it told rightly whether a magnet has a net moment or is an antiferromagnet in 82 of 96, made strong magnets' net moments 14% too large on average, and gave moments to 13 of 22 that have no magnetic order. Its competing phases and elements may have used any of our builds. Put on one zero, their energies agreed within 0.13 meV per atom in nine of ten, but about one magnetic run in fifty ended in another state."}, "notes": ["The moments are spins alone, and a site's is that within a sphere whose radius is about 0.4 of its atom's shortest bond.", "A label such as Ti1 counts that element's sites, in the structure's order.", "The polarisation is averaged over about 0.1 eV.", "Moments that are too large can reverse the polarisation's sign, as they do in iron.", "In our tests r²SCAN made most magnetic metals' net moments too large, a few by over half. A weak moment can be several times too large, and even a large one may not be real."], "caution": "Some of these results are doubtful; see the notes after them.", "structure": {"cell": {"a": 4.218, "c": 10.336}, "sites": [["Ti", "2c", 0, 0, 0.2479], ["Ti", "2d", "1/3", "2/3", 0.0832], ["Ti", "2d", "1/3", "2/3", 0.5855], ["Fe", "2d", "1/3", "2/3", 0.8329], ["Co", "1a", 0, 0, 0], ["Co", "1b", 0, 0, 0.5], ["Co", "2d", "1/3", "2/3", 0.3347]], "relaxed_in": "r²SCAN", "starting_structure": "a calculated one from the Alexandria database"}, "values": {"magnetic_order": "ferrimagnetic", "kind_of_order_is_decided_in_this_method": true, "net_moment_μB_per_formula_unit": 1.82, "magnetisation_T": 0.27, "site_moments_μB": {"Ti1": -0.48, "Ti2": -0.51, "Ti3": -0.39, "Fe": 1.44, "Co1": 1.35, "Co2": 1.4, "Co3": 1.36}, "spin_polarisation_at_fermi_level_percent": 60, "list_of_orders": [{"order": "the ground state's order (spins opposed in all of the Co1–Ti2 pairs at 2.58 Å, all of the Fe–Ti2 pairs at 2.59 Å, all of the Co3–Ti2 pairs at 2.60 Å and none of the Co2–Co3 pairs at 2.98 Å)", "energy_meV_per_magnetic_atom": 0}, {"order": "spins opposed in 1/3 of the Co2–Co3 pairs at 2.98 Å (no moment on Ti and 1.0 μB on Fe)", "energy_meV_per_magnetic_atom": 76}, {"order": "spins opposed in none of the Co1–Ti2 pairs at 2.58 Å, all of the Fe–Ti2 pairs at 2.59 Å, all of the Co3–Ti2 pairs at 2.60 Å and none of the Co2–Co3 pairs at 2.98 Å (0.3 μB on Ti and 1.1 μB on Fe)", "energy_meV_per_magnetic_atom": 78}]}, "ground_state": {"method": "r²SCAN", "program": "dft", "energy_above_hull_meV_per_atom": 0}, "notes_on_the_results": {"notes": ["By their coarse meshes of k-points, the list's energies can be several meV off.", "This is the lowest state found from 72 collinear starts. The list's distances and energies, per Fe or Co atom, are from rougher runs with fewer k-points, on the structure relaxed from parallel spins. Some spins of a parallel start turned over by themselves, so there is no relaxed parallel state to compare with. The list leaves out further states, from +80 up."]}}